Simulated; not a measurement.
{"formula": "ErRh4B4", "space_group": "P4_2/nmc", "property": "plasma frequency and Fermi velocity", "method": {"name": "r²SCAN", "program": "Our DFT code and BoltzTraP2 26.3.1", "known_error": "In our tests on 28 metals, its plasma frequencies missed the measured ones by 13% in the median and were mostly too high, most of all in the magnets Fe and FeSn, at 1.7 and 2.6 times the measured."}, "notes": ["BoltzTraP2 interpolated the bands from 1629 irreducible k-points. The sums over the Fermi surface are at 300 K, without spin–orbit coupling. The plasma frequency is Drude's, unscreened. All electrons are taken to have one mean free path λ, which isn't calculated. Correlations that make electrons heavier are left out.", "The remaining notes are on the crystal's structure and ground state.", "Er is calculated as trivalent, with its 4f electrons held in the core, so their moment and levels are left out. Its PAW file is pslibrary's, regenerated with an added f projector that was set by agreement with VASP."], "structure": {"origin_choice": 2, "cell": {"a": 5.296, "c": 7.388}, "sites": [["Er", "2a", 0.75, 0.25, 0.75], ["Rh", "8g", 0.25, 0.5016, 0.6038], ["B", "8g", 0.25, 0.0801, 0.899]], "relaxed_in": "r²SCAN", "starting_structure": "a measured one from the Crystallography Open Database"}, "values": {"plasma_frequency_eV": 3.8, "rms_fermi_velocity_1e5_m_per_s": 3.7, "resistivity_times_mean_free_path_1e-16_ohm_m2": 13.6, "lowest_plasma_frequency_eV": 3.32, "highest_plasma_frequency_eV": 4.02, "resistivity_times_mean_free_path_along_best_axis_1e-16_ohm_m2": 12.7, "resistivity_times_mean_free_path_along_worst_axis_1e-16_ohm_m2": 16.0}, "ground_state": {"method": "r²SCAN", "program": "our DFT code", "energy_above_hull_meV_per_atom": 16, "magnetic_order_without_4f_moments": "none"}, "notes_on_the_results": {"notes": ["The plasma frequency is 4.02 eV in the ab plane and 3.32 along c, with a root mean square of 3.80. On their own k-mesh, these sums have 0.47 states per eV and atom at the Fermi level.", "The resistivity times λ is 12.7 × 10⁻¹⁶ Ω m² in the ab plane and 16.0 along c, with a harmonic mean of 13.6."]}, "run_times": {"this_property": ["Our DFT code, r²SCAN single point with band energies, 10 runs (18 atoms, 216 k-points): from 10 s (bands at 50 k-points) to 39 s (bands at 655 k-points) on 16 vCPUs (AMD EPYC), summing to 4.3 min.", "BoltzTraP2, band interpolation and Boltzmann transport, 5 runs (18 atoms, 6 bands): from 3 s (50 irreducible k-points) to 20 s (1,629 irreducible k-points) on 4 vCPUs (AMD EPYC), summing to 38 s.", "Together these used 72 vCPU-minutes."]}}